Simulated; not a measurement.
{"formula": "Cr2(SO4)3", "space_group": "R-3", "property": "surface energy and band edges", "of": {"face": "(0 1 -1 2)", "termination": "O, with O at 0.22 Å and O at 0.88 Å beneath it as cut"}, "method": {"name": "r²SCAN+U (U = 1 eV on Cr) on a slab, with HSE06 for the band edges that are marked so", "program": "dft", "known_error": "Magnets with a gap are untested, and on ten faces of other crystals ionisation energies were on average 0.8 eV too low in r²SCAN and 0.4 eV off in HSE06, and up to 1.7 and 1.1 too low. No slab in those tests had a U."}, "notes": ["The slab was started in the crystal's magnetic order, and no other was tried at the face.", "The band edges are the crystal's own, and leave out the face's states in the gap.", "The moments are sizes, for each element's outermost atoms, however deep those lie. Each is within a sphere whose radius is about 0.4 of its atom's shortest bond, so a change in that bond at the face changes the value by that alone.", "The cut isn't flat, but goes round some atoms.", "The cut breaks 5.6 Cr–O (1.97 to 1.99 Å) bonds per nm², for the two new faces together.", "With a U, the d or f electrons at a face may have several states, and no other was sought.", "The slab is bare and stoichiometric. A learned potential (PET-OMat) chose its cut and starting positions, from which r²SCAN+U relaxed it, with its middle held. A reconstruction may have been missed.", "The remaining notes are on the crystal's structure and ground state.", "In our tests on oxides, the gap in r²SCAN with a U missed measured ones by 0.5 eV on average, and was about as often too wide as too narrow.", "r²SCAN+U can choose the wrong magnetic order, or give one to a crystal that really has none."], "values": {"surface_energy_J_per_m2": 0.56, "ionisation_energy_eV": 8.69, "electron_affinity_eV": 5.45, "ionisation_energy_hse06_eV": 9.77, "electron_affinity_hse06_eV": 4.97, "gap_at_face_eV": 2.31, "filled_surface_states_above_valence_top_eV": 0.32, "empty_surface_states_below_conduction_bottom_eV": 0.62, "tensile_surface_stress_averaged_over_directions_N_per_m": 0.4, "outer_atoms_move_out_from_slab_middle_A": {"O": 0.06}, "moment_within_spheres_of_topmost_atoms_μB": {"Cr": 2.37}, "their_moment_within_spheres_in_the_crystal_μB": {"Cr": 2.43}}, "structure": {"cell": {"a": 8.139, "c": 22.098}, "sites": [["Cr", "6c", 0, 0, 0.1439], ["Cr", "6c", 0, 0, 0.3484], ["S", "18f", 0.0023, 0.2907, 0.7493], ["O", "18f", 0.0086, 0.8022, 0.1926], ["O", "18f", 0.0373, 0.2071, 0.0889], ["O", "18f", 0.0865, 0.2268, 0.7018], ["O", "18f", 0.0869, 0.2293, 0.4]], "relaxed_in": "r²SCAN+U (U = 1 eV on Cr)", "starting_structure": "a measured one from the Crystallography Open Database", "slab": {"atoms": 102, "thickness_A": 17.8, "surface_cell": {"a": 8.14, "b": 8.74, "gamma": 90.0}}}, "ground_state": {"method": "r²SCAN+U", "program": "dft", "energy_above_hull_meV_per_atom": 0, "magnetic_order": "antiferromagnetic"}, "run_times": {"this_property": ["The learned potential PET-OMat, first guess at the structure, which DFT may not use (34 atoms): 11 s on 4 vCPUs (Intel Xeon).", "The learned potential PET-OMat, screening and relaxations of candidate slabs, 5 runs: from 8 s (at most 96 atoms) to 17 min (at most 200 atoms, 10 faces) on 16 vCPUs (AMD EPYC), summing to 27 min.", "r²SCAN+U relaxation in a fixed cell, 8 runs (4 k-points, spin-polarised, cell with vacuum): from 57 s (68 atoms, 7 steps) to 11 min (170 atoms, 6 steps) on 16 vCPUs (Intel Xeon), summing to 27 min.", "r²SCAN+U single point, 15 runs (spin-polarised): from 22 s (68 atoms, 4 k-points, cell with vacuum) to 7.5 min (170 atoms, 6 k-points, cell with vacuum) on 16 vCPUs (Intel Xeon), summing to 24 min.", "r²SCAN+U single point with band energies, 4 runs (spin-polarised, cell with vacuum): from 2.4 min (102 atoms, 9 k-points, bands at 8 k-points) to 17 min (170 atoms, 6 k-points, bands at 17 k-points) on 16 vCPUs (Intel Xeon), summing to 29 min.", "r²SCAN+U single point with band energies (34 atoms, 16 k-points, bands at 1 k-point, spin-polarised): 38 s on 4 vCPUs (Intel Xeon).", "HSE06 single point with band energies (34 atoms, 16 k-points, bands at 2 k-points, spin-polarised): 79 s on 16 vCPUs (AMD EPYC).", "HSE06 single point, 4 runs (4 k-points, spin-polarised, cell with vacuum): from 2.9 min (68 atoms) to 9.7 min (102 atoms) on 16 vCPUs (Intel Xeon), summing to 21 min.", "Together these used 34 vCPU-hours.", "These runs were for 4 cuts of its faces together."]}}